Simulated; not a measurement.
{"formula": "Na2CaP2S6·8H2O", "space_group": "C2/c", "property": "point defect", "of": {"defect": "S vacancy", "site": ["S", "8f", 0.0642, 0.326, 0.4471]}, "method": {"name": "r²SCAN+rVV10 supercell at one k-point, searched from several starting structures in PBEsol, corrected for its size, and set against HSE06's band edges", "program": "VASP 6.6.1, with our DFT code for the band edges and the permittivity, and pydefect 0.10.1 for the correction", "known_error": "Seven anion vacancies' levels were 0.6 eV from measured ones on average; formation energies were 0.5 eV off for Schottky and Frenkel pairs, nearly all in halides, and a like calculation of neutral oxygen vacancies was 0.8 eV off."}, "notes": ["Charges from +2 to −2 were calculated, in a supercell of 70 atoms whose images lie 8.6 Å apart. There, at one mean-value k-point, away from Γ, VASP relaxed 19 defect structures with PBEsol, and then, with r²SCAN+rVV10, the best at each charge that the defect held. A relaxation stops, often at its first step in the second functional, once it is predicted to gain under 4 meV more in the first or 8 meV in the second, and that gain is counted. One that runs out of steps may have up to 50 meV left. The size correction (after Kumagai and Oba) uses a static permittivity of 5.4 to 5.9 by axis. Of three sites it is on the one that is lowest at a charge of 0, by 0.13 and 0.14 eV in PBEsol. Its other charges were started only there, and on another site its levels may differ.", "Only the nearest neighbours are listed, so longer bonds may be left out.", "The remaining notes are on the crystal's structure and ground state.", "The gap in r²SCAN+rVV10 is typically 20 to 30% too narrow, by our tests."], "caution": "Some of these results are doubtful; see the notes after them.", "structure": {"cell": {"a": 14.459, "b": 9.22, "c": 14.057, "beta": 115.59}, "sites": [["Na", "4c", 0.25, 0.25, 0], ["Na", "4e", 0, 0.1712, 0.25], ["Ca", "4e", 0, 0.7468, 0.25], ["H", "8f", 0.0384, 0.3098, 0.9726], ["H", "8f", 0.0535, 0.0218, 0.9197], ["H", "8f", 0.065, 0.0359, 0.6279], ["H", "8f", 0.0838, 0.4404, 0.9403], ["H", "8f", 0.145, 0.5026, 0.7994], ["H", "8f", 0.1375, 0.4378, 0.6971], ["H", "8f", 0.199, 0.0685, 0.8273], ["H", "8f", 0.2173, 0.215, 0.7826], ["P", "8f", 0.1999, 0.2368, 0.5426], ["O", "8f", 0.0074, 0.0422, 0.6469], ["O", "8f", 0.0818, 0.3335, 0.937], ["O", "8f", 0.0952, 0.4597, 0.7338], ["O", "8f", 0.1831, 0.1727, 0.8232], ["S", "8f", 0.0642, 0.326, 0.4471], ["S", "8f", 0.1885, 0.0209, 0.5653], ["S", "8f", 0.2222, 0.1633, 0.316]], "relaxed_in": "r²SCAN+rVV10", "starting_structure": "a measured one from the Crystallography Open Database"}, "values": {"stable_charges": null, "transition_levels": null, "formation_energy_with_fermi_level_at_valence_band_top_eV": null, "formation_energy_with_fermi_level_in_mid_gap_eV": null}, "ground_state": {"method": "r²SCAN+rVV10", "program": "our DFT code", "energy_above_hull_meV_per_atom": 12, "magnetic_order": "none"}, "notes_on_the_results": {"notes": ["The band edges are HSE06's, by our DFT code, 4.5 eV apart. Aligned by the mean electrostatic potential, HSE06's valence-band top lies 0.42 eV below r²SCAN+rVV10's, and its conduction-band bottom 0.34 eV above r²SCAN+rVV10's, whose gap is 3.71 eV with the supercell's settings. Unless it is said below, a deep level stays put while those edges move, so its depth changes by that edge's shift.", "The defect's levels aren't settled, since at a charge of +2 and −2 the whole cell rearranged. Started from the same rearrangement, the perfect supercell gains nothing that matters in PBEsol, so the rearrangement is the defect's own, and reaches too far for this cell.", "The study goes on without counting those runs of the defect, so none of the numbers below is settled. That leaves no calculated state at a charge of +2, though one there may be stable. It may lie far lower, so any formation energy below may be far too high, and any charge beyond those that were calculated is a guess. As the Fermi level rises through the gap, the defect's charge goes from +1 to 0, then −1, then −2. (+1/0) lies 0.77 eV above the valence-band top and 3.71 eV below the conduction-band bottom. (0/−1) lies 4.08 eV above the valence-band top and 0.40 eV below the conduction-band bottom. (−1/−2) lies 4.19 eV above the valence-band top and 0.29 eV below the conduction-band bottom.", "At a charge of 0, its nearest P (at first 2.01 Å away) moves about 0.2 Å inwards, and its 2 nearest H (at first 2.18 to 2.22 Å away) move about 0.05 Å inwards. At a charge of −1, with one unpaired electron and 65% of the atoms' spin on two P, its nearest P (at first 2.01 Å away) moves about 0.4 Å inwards, and its 2 nearest H (at first 2.18 to 2.22 Å away) move about 0.05 Å inwards. At a charge of +1, with one unpaired electron and 79% of the atoms' spin on one P and two S, its nearest P (at first 2.01 Å away) moves about 0.15 Å outwards, and its 2 nearest H (at first 2.18 to 2.22 Å away) move about 0.05 Å outwards. At a charge of −2, one P atom nearby moves 1.1 Å, and then has 1 H at 2.12 Å and 2 S at 2.15 Å.", "Formation energy, not settled: 0.96 eV with the Fermi level in mid-gap (0.19 eV at the valence-band top and 0.28 eV at the conduction-band bottom), with a chemical potential, counted from the element at 0 K, of −0.53 eV for S, in equilibrium with solid H₂S from the Materials Project. By these energies the crystal can't form from H₂ and O₂ at 1000 K and 1 bar (−0.71 eV for H and −1.10 eV for O), so, of the growths that its competing phases allow, the one that needs the least of those gases is taken, whether or not it is the best. These energies put the crystal 12 meV per atom above its competing phases of other formulas, which is within the functional's error, so it is taken as level with them, which narrows the chemical potentials' range or fixes them.", "At a charge of +1 the defect can capture an electron from the conduction-band bottom, which frees 3.71 eV. Its luminescence isn't settled, since its levels aren't, so these numbers are only for information. The atoms then move, by 2.8 amu^½ Å in mass-weighted distance, and give 1.00 eV to phonons, so the emission peaks at 2.71 eV. Of that relaxation, 0.27 eV is the correction for the cell's size, mostly for the ions' polarisation beyond it. The motion and its forces are only those within the cell. By the forces that set off that motion, the phonons' mean energy is 74 meV, and so the Huang–Rhys factor is 13. That makes the band 0.64 eV wide at half its height in the cold, and 0.68 eV at 300 K. The two states' parabolas cross 1.8 eV up, which is the classical barrier to capture without light. Any error in HSE06's gap passes into these energies.", "At a charge of +2 and −2 at least one starting structure didn't settle, or rearranged the whole cell, and is left out. That near the conduction-band bottom, and at so high a charge, (−1/−2) may not lie in the gap at all, given the error of the correction for the cell's size.", "These further numbers aren't settled. States at a charge of +2 and −2 aren't counted, since the whole cell rearranged. If they are counted, then by r²SCAN+rVV10's own states, at +2, +1, 0, −1 and −2, (+2/+1) lies 0.52 eV above the valence-band top, and (0/−2) lies 1.04 eV below the conduction-band bottom."]}, "run_times": {"this_property": ["Our DFT code, r²SCAN single point, 2 runs (70 atoms): 6 s (15 k-points) and 23 s (63 k-points) on 16 vCPUs (AMD EPYC).", "Our DFT code, r²SCAN single point with band energies, 4 runs (70 atoms): from 25 s (15 k-points, bands at 30 k-points) to 36 s (15 k-points, bands at 59 k-points) on 16 vCPUs, summing to 1.9 min.", "Our DFT code, HSE06 single point with band energies (70 atoms, 9 k-points, bands at 4 k-points): 3.7 min on 32 vCPUs (Intel Xeon).", "Our DFT code, r²SCAN DFPT Γ-point phonons, permittivity and Born charges with their ground state (70 atoms, 15 k-points, further k-points of its own for the field's response): 3.0 min on 16 vCPUs (Intel Xeon).", "pydefect, finite-size charge corrections, 23 runs: 2 to 4 s each on 4 vCPUs (AMD EPYC), summing to 57 s.", "Its runs, timed or not, include those on the perfect crystal, and any on an element, but not those behind its hull of competing phases."]}}